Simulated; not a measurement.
{"formula": "RbRhF6", "space_group": "R-3", "property": "band gap", "method": {"name": "HSE06, without phonons or spin–orbit coupling", "program": "dft", "known_error": "In our one test on a magnet of a 4d or 5d metal HSE06's gap was about 2 eV wider than the measured one, and in 44 magnetic insulators of 3d metals it missed by 0.7 eV on average."}, "notes": ["Whether the gap is direct is judged in the zone of the magnetic cell, which is twice as large as the crystal's primitive cell and folds its bands.", "The remaining notes are on the crystal's structure and ground state.", "r²SCAN can choose the wrong magnetic order, or give one to a crystal that really has none."], "caution": "The crystal's structure or ground state is in some doubt; see the notes after the results.", "structure": {"cell": {"a": 7.571, "c": 7.517}, "sites": [["Rb", "3a", 0, 0, 0], ["Rh", "3b", 0, 0, 0.5], ["F", "18f", 0.0567, 0.223, 0.6446]], "relaxed_in": "r²SCAN", "starting_structure": "a guess, made by putting other elements into another crystal's structure, and relaxing or resizing it with learned potentials"}, "values": {"band_gap_eV": 2.05, "gap_type": "indirect", "least_direct_gap_eV": 2.09}, "ground_state": {"method": "r²SCAN", "program": "dft", "energy_above_hull_meV_per_atom": 0, "band_gap_eV": 0.37, "magnetic_order": "antiferromagnetic"}, "notes_on_the_results": {"notes": ["The remaining notes are on the crystal's structure and ground state.", "In its magnetic order, a distortion strains the crystal by up to 1.1% and shifts atoms by up to 0.03 Å, which is averaged out in the structure that is given.", "The ground state leaves out spin–orbit coupling, which is strong on Rh, and can change or remove the moments, and with them the order and any gap."]}, "run_times": {"this_property": ["HSE06 single point with band energies (16 atoms, 32 k-points, bands at 6 k-points, spin-polarised): 95 s on 16 vCPUs (Intel Xeon)."]}}